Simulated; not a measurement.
{"formula": "Rb2MnP2S6", "space_group": "P2_1/c", "property": "effective masses", "method": {"name": "r²SCAN+rVV10 without spin–orbit coupling or phonons, as the bare bands' conductivity masses, averaged over each edge's carriers at 300 K", "program": "The DFT code and BoltzTraP2 26.3.1", "known_error": "We have no test on magnets or on bands as narrow as its electrons' and holes', whose masses depend strongly on the functional, and whose real carriers often hop as small polarons."}, "notes": ["A carrier's mass is the harmonic mean over directions.", "The distance to the next band is the least at one k-point, among the states within 0.1 eV of the edge.", "Spin–orbit coupling splits a degenerate valence top, and can make the holes' density-of-states mass lighter.", "The moments are held in their order, which a real crystal may have lost at 300 K. Another order, even of nearly the same energy, can halve or double a heavy mass.", "Values are capped at 50 mₑ. A heavier mass is only rough, and the interpolation's noise can make it far too light.", "The remaining notes are on the crystal's structure and ground state.", "Without a U, the gap in r²SCAN+rVV10 of a compound with moments on an open d shell can be several times too narrow.", "r²SCAN+rVV10 can choose the wrong magnetic order, or give one to a crystal that really has none."], "values": {"electron_mass_mₑ": 6.8, "electron_masses_by_direction_mₑ": {"along b": 4.8, "at 13° from c": 6.7, "at 13° from the normal to the bc plane": 12}, "electron_density_of_states_mass_mₑ": 4.8, "effective_density_of_conduction_states_at_300_K_per_cm3": 2.6e+20, "distance_to_the_next_conduction_band_of_its_spin_eV": 0.0, "hole_mass_mₑ": 18, "hole_masses_by_direction_mₑ": {"at 7° from [10−1]": 8.9, "at 19° from [101]": 32, "along b": "over 50"}, "hole_density_of_states_mass_mₑ": 13, "effective_density_of_valence_states_at_300_K_per_cm3": 1.1e+21, "distance_to_the_next_valence_band_of_its_spin_eV": 0.0}, "structure": {"cell": {"a": 6.124, "b": 12.239, "c": 8.991, "beta": 124.55}, "sites": [["Rb", "4e", 0.2949, 0.1745, 0.5244], ["Mn", "2a", 0, 0, 0], ["P", "4e", 0.3423, 0.5408, 0.3728], ["S", "4e", 0.0443, 0.0698, 0.7451], ["S", "4e", 0.2235, 0.6689, 0.4534], ["S", "4e", 0.4727, 0.0774, 0.2481]], "relaxed_in": "r²SCAN+rVV10", "starting_structure": "a measured one from the Crystallography Open Database"}, "ground_state": {"method": "r²SCAN+rVV10", "program": "dft", "energy_above_hull_meV_per_atom": 0, "magnetic_order": "antiferromagnetic"}, "notes_on_the_results": {"notes": ["Holes: 8.87 mₑ at 7° from [10−1], 31.9 at 19° from [101] and 55 along b, with a harmonic mean of 18.5. Their density-of-states mass, with all bands and valleys, is 12.8 mₑ. Two bands of one spin meet at the edge.", "The magnetic cell is twice as large as the crystal's primitive cell. That folds the bands, so the next band can be the same one, brought from another wavevector."]}, "run_times": {"this_property": ["r²SCAN+rVV10 single point with band energies, 6 runs (44 atoms, 36 k-points, spin-polarised): from 31 s (bands at 1 k-point) to 4.8 min (bands at 320 k-points) on 16 vCPUs (AMD EPYC), summing to 16 min.", "BoltzTraP2, band interpolation and Boltzmann transport (44 atoms, 16 bands, 141 irreducible k-points): 5 s on 4 vCPUs (AMD EPYC).", "Together these used 4.2 vCPU-hours."]}}